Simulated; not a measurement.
{"formula": "LiNiBO3", "space_group": "P-1", "property": "effective masses", "method": {"name": "r²SCAN+U without spin–orbit coupling or phonons, as the bare bands' conductivity masses, averaged over each edge's carriers at 300 K", "program": "The DFT code and BoltzTraP2 26.3.1"}, "notes": ["A carrier's mass is the harmonic mean over directions.", "The distance to the next band is the least at one k-point, among the states within 0.1 eV of the edge.", "The moments are held in their order, which a real crystal may have lost at 300 K. Another order, even of nearly the same energy, can halve or double a heavy mass.", "Values are capped at 50 mₑ. A heavier mass is only rough, and the interpolation's noise can make it far too light.", "These masses can depend strongly on the U, and with the same U two codes differed by a quarter in one of our tests. Real carriers in such a crystal may hop as small polarons, which are left out.", "The remaining notes are on the crystal's structure and ground state.", "In our tests on oxides of divalent Mn or Ni, the gap in r²SCAN with a U was mostly too narrow, by up to 1.8 eV.", "r²SCAN+U can choose the wrong magnetic order, or give one to a crystal that really has none."], "caution": "Some of these results are doubtful; see the notes after them.", "structure": {"cell": {"a": 4.808, "b": 5.099, "c": 5.792, "alpha": 94.28, "beta": 112.71, "gamma": 116.52}, "sites": [["Li", "2i", 0.0534, 0.1104, 0.3217], ["Ni", "2i", 0.3241, 0.7375, 0.2491], ["B", "2i", 0.3079, 0.5954, 0.746], ["O", "2i", 0.1255, 0.6641, 0.8524], ["O", "2i", 0.2628, 0.307, 0.7094], ["O", "2i", 0.4962, 0.1876, 0.3434]], "relaxed_in": "r²SCAN+U (U = 2.4 eV on Ni)", "starting_structure": "a calculated one from the Materials Project"}, "values": {"electron_mass_mₑ": 14, "electron_masses_by_direction_mₑ": {"at 3° from b": 5.5, "at 29° from [10−1]": 41, "at 11° from the normal to the ab plane": "over 50"}, "electron_density_of_states_mass_mₑ": 12, "effective_density_of_conduction_states_at_300_K_per_cm3": 1.1e+21, "distance_to_the_next_conduction_band_of_its_spin_eV": 0.03, "hole_mass_mₑ": 4.6, "hole_masses_by_direction_mₑ": {"at 9° from [10−1]": 2.8, "at 22° from the normal to the ac plane": 3.9, "at 12° from [1−11]": 25}, "hole_density_of_states_mass_mₑ": 7.9, "effective_density_of_valence_states_at_300_K_per_cm3": 5.6e+20, "distance_to_the_next_valence_band_of_its_spin_eV": 0.02}, "ground_state": {"method": "r²SCAN+U", "program": "dft", "energy_above_hull_meV_per_atom": 54, "magnetic_order": "antiferromagnetic"}, "notes_on_the_results": {"notes": ["Electrons: 5.48 mₑ at 3° from b, 40.6 at 29° from [10−1] and 160 at 11° from the normal to the ab plane, with a harmonic mean of 14.1. Their density-of-states mass, with all bands and valleys, is 12.4 mₑ. At the edge's own wavevector, the next band of its spin lies 0.13 eV higher. Among the states within 0.1 eV of the edge, that vertical distance falls to about 0.03 eV.", "The magnetic cell is twice as large as the crystal's primitive cell. That folds the bands, so the next band can be the same one, brought from another wavevector.", "The remaining notes are on the crystal's structure and ground state.", "Another structure of this formula, one from the Materials Project in space group P-6, lies 19 meV per atom below the crystal."], "on_the_method": {"known_error": "We have no test on magnets or on bands as narrow as its electrons' and holes', whose masses depend strongly on the functional and the U, and whose real carriers often hop as small polarons."}}, "run_times": {"this_property": ["r²SCAN+U single point with band energies, 6 runs (24 atoms, 192 k-points, spin-polarised): from 32 s (bands at 45 k-points) to 90 s (bands at 320 k-points) on 16 vCPUs, summing to 5.6 min.", "BoltzTraP2, band interpolation and Boltzmann transport (24 atoms, 12 bands, 451 irreducible k-points): 11 s on 4 vCPUs (AMD EPYC).", "Together these used 90 vCPU-minutes."]}}